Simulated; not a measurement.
{"formula": "Ag3(PF6)F2", "space_group": "C222", "property": "infrared spectrum", "method": {"name": "r²SCAN+rVV10, from the harmonic vibrations at Γ and the Born charges, with the response to a field in r²SCAN", "program": "dft", "known_error": "In our tests of r²SCAN on 200 measured infrared and Raman lines of 41 crystals, half of the frequencies were within 1.6% and nine in ten within 7%, soft ones worst, but no intensity was compared with a measurement."}, "notes": ["By symmetry, the optical modes are 6A, seen in Raman spectra alone; and 9B1 + 8B2 + 10B3, seen in both Raman and infrared spectra.", "Only a few kinds of bond are examined in naming a mode's motion, so it may also stretch others.", "The lines are at their harmonic, transverse frequencies, and a negative one is imaginary. Stability away from Γ wasn't calculated. Intensities are areas, averaged over directions and for a mole of the formula as it's written. A relative one has the largest as 100, and is null where symmetry forbids the line. Brackets give the direction of the field that is absorbed. Only the main shares of the kinetic energy are given.", "The remaining notes are on the crystal's structure and ground state.", "r²SCAN+rVV10 puts Cu's and Ag's filled d levels too high, so such a compound's gap is typically 1 to 2 eV too narrow, and can close."], "caution": "Some of these results are doubtful; see the notes after them.", "values": {"infrared_active_lines": 27, "strongest_line_cm-1": null, "as_calculated_for_the_unstable_structure": {"strongest_line_cm-1": 812, "its_intensity_km_per_mol": 1106, "total_intensity_km_per_mol": 3145, "highest_polar_longitudinal_frequency_cm-1": 890, "lines": [{"frequency_cm-1": -55, "symmetry": "B3 (∥ a)", "relative_intensity": 3, "raman_active": true, "kinetic_energy": "F 83%, Ag 17%"}, {"frequency_cm-1": -33, "symmetry": "B3 (∥ a)", "relative_intensity": 0, "raman_active": true, "kinetic_energy": "F 53%, Ag 34%", "motion": "shifts PF₆ groups"}, {"frequency_cm-1": 20, "symmetry": "B2 (∥ b)", "relative_intensity": 0, "raman_active": true, "kinetic_energy": "F 74%, Ag 24%", "motion": "turns PF₆ groups"}, {"frequency_cm-1": 24, "symmetry": "B3 (∥ a)", "relative_intensity": 1, "raman_active": true, "kinetic_energy": "Ag 73%, F 24%"}, {"frequency_cm-1": 33, "symmetry": "B2 (∥ b)", "relative_intensity": 0, "raman_active": true, "kinetic_energy": "Ag 60%, F 37%"}, {"frequency_cm-1": 62, "symmetry": "B3 (∥ a)", "relative_intensity": 0, "raman_active": true, "kinetic_energy": "Ag 76%, F 24%"}, {"frequency_cm-1": 65, "symmetry": "B2 (∥ b)", "relative_intensity": 0, "raman_active": true, "kinetic_energy": "Ag 98%"}, {"frequency_cm-1": 68, "symmetry": "B1 (∥ c)", "relative_intensity": 2, "raman_active": true, "kinetic_energy": "F 57%, Ag 34%"}, {"frequency_cm-1": 89, "symmetry": "B1 (∥ c)", "relative_intensity": 0, "raman_active": true, "kinetic_energy": "Ag 77%, F 22%"}, {"frequency_cm-1": 118, "symmetry": "B3 (∥ a)", "relative_intensity": 0, "raman_active": true, "kinetic_energy": "F 70%, Ag 30%", "motion": "turns PF₆ groups"}, {"frequency_cm-1": 137, "symmetry": "A", "relative_intensity": null, "raman_active": true, "kinetic_energy": "Ag 94%"}, {"frequency_cm-1": 148, "symmetry": "B2 (∥ b)", "relative_intensity": 3, "raman_active": true, "kinetic_energy": "F 63%, Ag 27%", "motion": "stretches Ag–F"}, {"frequency_cm-1": 176, "symmetry": "B1 (∥ c)", "relative_intensity": 7, "raman_active": true, "kinetic_energy": "F 84%"}, {"frequency_cm-1": 180, "symmetry": "B1 (∥ c)", "relative_intensity": 0, "raman_active": true, "kinetic_energy": "F 94%"}, {"frequency_cm-1": 252, "symmetry": "B3 (∥ a)", "relative_intensity": 14, "raman_active": true, "kinetic_energy": "F 95%", "motion": "stretches Ag–F"}, {"frequency_cm-1": 272, "symmetry": "A", "relative_intensity": null, "raman_active": true, "kinetic_energy": "F 95%", "motion": "stretches Ag–F"}, {"frequency_cm-1": 303, "symmetry": "B3 (∥ a)", "relative_intensity": 0, "raman_active": true, "kinetic_energy": "F 100%", "motion": "bends PF₆ groups"}, {"frequency_cm-1": 310, "symmetry": "B1 (∥ c)", "relative_intensity": 0, "raman_active": true, "kinetic_energy": "F 100%", "motion": "bends PF₆ groups"}, {"frequency_cm-1": 344, "symmetry": "A", "relative_intensity": null, "raman_active": true, "kinetic_energy": "F 99%", "motion": "bends PF₆ groups"}, {"frequency_cm-1": 370, "symmetry": "B1 (∥ c)", "relative_intensity": 11, "raman_active": true, "kinetic_energy": "F 93%", "motion": "stretches Ag–F"}, {"frequency_cm-1": 373, "symmetry": "B2 (∥ b)", "relative_intensity": 12, "raman_active": true, "kinetic_energy": "F 72%, Ag 28%", "motion": "stretches Ag–F"}, {"frequency_cm-1": 454, "symmetry": "A", "relative_intensity": null, "raman_active": true, "kinetic_energy": "F 100%", "motion": "bends PF₆ groups"}, {"frequency_cm-1": 471, "symmetry": "B3 (∥ a)", "relative_intensity": 1, "raman_active": true, "kinetic_energy": "F 98%", "motion": "bends PF₆ groups"}, {"frequency_cm-1": 492, "symmetry": "B1 (∥ c)", "relative_intensity": 1, "raman_active": true, "kinetic_energy": "F 100%", "motion": "bends PF₆ groups"}, {"frequency_cm-1": 527, "symmetry": "B2 (∥ b)", "relative_intensity": 0, "raman_active": true, "kinetic_energy": "F 99%", "motion": "stretches P–F antisymmetrically"}, {"frequency_cm-1": 546, "symmetry": "B2 (∥ b)", "relative_intensity": 12, "raman_active": true, "kinetic_energy": "F 79%, P 21%", "motion": "bends PF₆ groups"}, {"frequency_cm-1": 547, "symmetry": "B3 (∥ a)", "relative_intensity": 5, "raman_active": true, "kinetic_energy": "F 81%, P 18%", "motion": "bends PF₆ groups"}, {"frequency_cm-1": 550, "symmetry": "B1 (∥ c)", "relative_intensity": 6, "raman_active": true, "kinetic_energy": "F 83%, P 17%", "motion": "bends PF₆ groups"}, {"frequency_cm-1": 572, "symmetry": "A", "relative_intensity": null, "raman_active": true, "kinetic_energy": "F 100%", "motion": "stretches P–F antisymmetrically"}, {"frequency_cm-1": 731, "symmetry": "A", "relative_intensity": null, "raman_active": true, "kinetic_energy": "F 100%", "motion": "stretches P–F symmetrically"}, {"frequency_cm-1": 758, "symmetry": "B3 (∥ a)", "relative_intensity": 53, "raman_active": true, "kinetic_energy": "P 59%, F 41%", "motion": "stretches P–F antisymmetrically"}, {"frequency_cm-1": 812, "symmetry": "B1 (∥ c)", "relative_intensity": 100, "raman_active": true, "kinetic_energy": "P 63%, F 37%", "motion": "stretches P–F antisymmetrically"}, {"frequency_cm-1": 852, "symmetry": "B2 (∥ b)", "relative_intensity": 50, "raman_active": true, "kinetic_energy": "P 55%, F 45%", "motion": "stretches P–F antisymmetrically"}]}}, "structure": {"cell": {"a": 5.476, "b": 7.433, "c": 8.818}, "sites": [["Ag", "2a", 0, 0, 0], ["Ag", "4k", 0.25, 0.25, 0.7929], ["P", "2d", 0, 0, 0.5], ["F", "4g", 0, 0.2865, 0], ["F", "4h", 0, 0.2149, 0.5], ["F", "8l", 0.2099, -0.0032, 0.6307]], "relaxed_in": "r²SCAN+rVV10", "starting_structure": "a calculated one from the Alexandria database"}, "ground_state": {"method": "r²SCAN+rVV10", "program": "dft", "energy_above_hull_meV_per_atom": 115, "magnetic_order": "none"}, "notes_on_the_results": {"notes": ["No line or strength counts as a value, since the structure is unstable.", "The Born charges, as means over directions and each element's atoms, are 1.17 for Ag, 4.19 for P and −0.96 for F. A line's dipole needn't follow from the mean Born charges, since their principal values run from 0.50 to 1.64 for Ag and from −1.62 to −0.53 for F.", "An imaginary frequency means that in r²SCAN+rVV10 the crystal would distort along that vibration. Moving the atoms along the vibration at 55i cm⁻¹ would lower the space group to C2.", "The remaining notes are on the crystal's structure and ground state.", "The crystal's relaxation moved far from the starting structure.", "The crystal's strongest bonds, judged by their lengths, formed layers before its relaxation, and now form a three-dimensional network."]}, "run_times": {"this_property": ["r²SCAN+rVV10 finite-difference Γ-point phonons with their ground state (12 atoms, 96 k-points): 70 s on 16 vCPUs (AMD EPYC).", "r²SCAN DFPT permittivity and Born charges with their ground state (12 atoms, 96 k-points, further k-points of its own for the field's response): 26 s on 16 vCPUs (AMD EPYC).", "Together these used 26 vCPU-minutes."]}}